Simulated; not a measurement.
{"formula": "V2O5", "space_group": "C2/c", "property": "large polarons", "method": {"name": "r²SCAN, by Fröhlich's model and Feynman's solution of it, from the band masses, the Born charges and the vibrations at Γ", "program": "dft", "known_error": "In our tests on six simple semiconductors and halides, the electrons' coupling lay within 20% of the value that follows from measurements in five (listed by Devreese, arXiv:cond-mat/0004497) and was half of it in CuCl (whose measured phonon we took from memory), and holes, edges of d or f bands and compounds of Pb, Bi or Po weren't tested."}, "notes": ["Masses are in electron masses, at the polar phonons' energy from each band edge, and α is the Fröhlich coupling. The model leaves out short-range forces, which can trap a carrier whatever its α.", "Here k is in the reciprocal vectors of the cell that is given.", "The remaining notes are on the crystal's structure and ground state.", "A real form can lie above another if it is made at high pressure or temperature. DFT can also misrank two forms, as r²SCAN puts rutile above anatase, and hcp Co above bcc.", "The gap in r²SCAN is typically 20 to 30% too narrow, by our tests."], "caution": "Some of these results are doubtful; see the notes after them.", "values": {"electron_frohlich_coupling": 2.06, "electron_polaron_binding_meV": 169, "electron_polaron_mass_m_e": 2.6, "hole_frohlich_coupling": 2.04, "hole_polaron_binding_meV": 171, "hole_polaron_mass_m_e": 3.7, "mean_longitudinal_polar_phonon_meV": 82}, "structure": {"cell": {"a": 11.847, "b": 4.647, "c": 5.344, "beta": 103.82}, "sites": [["V", "8f", 0.1413, 0.239, 0.2401], ["O", "4e", 0, 0.1146, 0.25], ["O", "8f", 0.1094, 0.4378, 0.9822], ["O", "8f", 0.2039, 0.0679, 0.6327]], "relaxed_in": "r²SCAN", "starting_structure": "a calculated one from the Materials Project"}, "ground_state": {"method": "r²SCAN", "program": "dft", "energy_above_hull_meV_per_atom": 49, "magnetic_order": "none"}, "notes_on_the_results": {"notes": ["ε∞ is 7.94 and ε₀ is 92.3, and 1/ε∞ − 1/ε₀, as a mean over directions, is 0.108. The longitudinal polar modes that screen most lie between 40 and 124 meV. One mean stands for them only roughly.", "Electrons, at a point near k = (0.9, 0, −0.2): the conductivity mass is 1.5, and α uses ⟨√m⟩² = 2.0. Summed over the polar modes, α is 2.06, and with a mean phonon of 80 meV the length √(ħ/2mω) is 4.9 Å. That is only a few atomic spacings, so the model's values are rough, and the carrier may well trap itself and hop. The polaron is bound by 169 meV, and its mass is 2.6. With the band's anisotropy, the coupling adds to the polaron's mass, to first order, as α = 2.92 would in a round band. By direction and band, the masses run from about 0.62 to 15 or more, so one mass stands for them only roughly.", "Holes, at a point near k = (0.33, 0.02, −0.11): the conductivity mass is 2.5, and α uses ⟨√m⟩² = 2.0. Summed over the polar modes, α is 2.04, and with a mean phonon of 81 meV the length √(ħ/2mω) is 4.8 Å. The polaron is bound by 171 meV, and its mass is 3.7. So heavy a carrier, with so short a length, may really be a small polaron, which this model doesn't describe.", "Each band within 0.12 eV of an edge is calculated out to 0.4 Å⁻¹ from it, and interpolated smoothly between the calculated directions. The conductivity mass is from the carriers' mean squared speed in those bands, by Boltzmann's weights. Their kT is set to two fifths of the phonons' energy, so that a parabolic band's current would be carried at that energy.", "For the coupling and the range of masses, a band is taken as a parabola in each direction, which understates α and the polaron's mass where it flattens further out. Where it doesn't reach the phonons' energy, the parabola is fitted where it comes nearest to that, and is rough. In the coupling, a split-off band counts by its Boltzmann factor at 300 K, or is left out if it's over 0.04 eV away and flat in some direction. A polaron's mass is the conductivity mass times the factor that Feynman's whole solution gives for the ellipsoid that best fits its band.", "The remaining notes are on the crystal's structure and ground state.", "The crystal lies 49 meV per atom above another structure of this formula, one from our own calculations in space group P4/n."]}, "run_times": {"this_property": ["r²SCAN DFPT Γ-point phonons, permittivity and Born charges with their ground state (14 atoms, 120 k-points, further k-points of its own for the field's response): 29 s on 16 vCPUs (AMD EPYC).", "r²SCAN DFPT Γ-point phonons with their ground state (14 atoms, 420 k-points): 61 s on 16 vCPUs (AMD EPYC).", "r²SCAN single point with band energies, 2 runs (14 atoms, 64 k-points): 8 s (bands at 197 k-points) and 10 s (bands at 393 k-points) on 16 vCPUs (AMD EPYC).", "r²SCAN single point with band energies, 3 runs (14 atoms, 64 k-points): from 4 s (bands at 1 k-point) to 29 s (bands at 197 k-points) on 4 vCPUs, summing to 39 s.", "Together these used 31 vCPU-minutes."]}}